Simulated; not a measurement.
{"material": "amorphous SiO₂/largely crystalline HfO₂ with an oxide layer of 50% Ta and 50% Y, at 3.6×10¹⁴ cations/cm²", "family": "thinner and thicker dipole layers between amorphous silica and largely crystalline hafnia", "design": {"dopant": "Y", "codopant": "Ta", "share": 50, "cations": 4}, "added_cations_1e14_per_cm2": {"Ta": 1.81, "Y": 1.81}, "method": "Learned potentials made this structure. NEP89 quenched the two films, and PET-MAD relaxed them, and then, with every mass set to 25 u, melted the middle of the stack at 5000 K, held it at 3200 K for 4.5 ps, cooled it to 1400 K in 9 ps and then to 100 K, and relaxed it. r²SCAN at 500 eV (PAW, Γ point, dipole correction) then relaxed it for up to 12 steps, towards 0.12 eV/Å. Atoms tagged 0 stayed where the potentials put them, and those tagged 2 moved as one body. The undoped stacks' and crystalline oxides' values were calculated beforehand in the DFT code, with the same PAW files. A threshold shift is the vacuum step of a blank, which is the same stack with a layer of HfO₂, less this stack's. The blank's layer has as many cations as this one. What HSE06 adds to the blank is taken from a blank with eight. No cell was tested for whether bonds still join the silica to the hafnia.", "check_against_measurements": "At this dose the method failed its check. With La, Al and Y, mean shifts from the blank were 0.165 V off, where predicting no shift gives 0.166, though the three came out in the measured order. From the stack with no layer, which wasn't the check's zero, they were 0.05 V off. The measured values were interpolated or scaled from other doses, and the other elements and quantities are unchecked at this one. Measured with Ta alone, in other stacks: about +0.1 V from a cap of unknown dose (Sato et al., VLSI Symposium 2008). Measured with Y alone, in other stacks: −0.14 V for 0.1 nm of its oxide, and −0.22 V for 0.7 nm (Zheng et al., IEEE Transactions on Electron Devices, 2022).", "limits": "There is no silicon channel, gate metal or fixed charge, and the layer was put at the interface by hand. The potentials have no explicit long-range electrostatics. PET-MAD's energies favour large dipoles more than r²SCAN's do, so it probably exaggerates differences between layers. The slab's free faces can set its gap. The melt's height is fixed by an assumed volume for each oxide, which the added thickness mostly repeats.", "note": "This is one small glass. Its step scatters from glass to glass by 0.6 to 1.2 V, depending on the layer, so only the mean of many is a prediction. A state's shares are as the DFT code divides it among the atoms, and another division would give other shares.", "zero_of_the_shifts": "The blank only adds HfO₂ to HfO₂, which should shift nothing, yet its vacuum step lies 0.21 ± 0.05 V from that of the stack with no layer, for an unknown cause. So the zero of these shifts is unsure by about that much, and those from the blank were mostly more negative than the measured ones. This layer's mean shift is negative from the blank and positive from the stack with no layer, so the calculation doesn't show which way it moves a threshold.", "threshold_shift_of_all_cells_V": {"mean": -0.13, "standard_error": 0.082, "cells": 127, "mean_from_the_stack_with_no_layer": 0.084}, "r2SCAN": {"vacuum_step_hafnia_less_silica_eV": -1.336, "slab_gap_eV": 4.113, "highest_filled_state_shares": {"O": 0.95, "Si": 0.02, "Hf": 0.02, "Y": 0.01, "Ta": 0.0}, "lowest_empty_state_shares": {"O": 0.45, "Si": 0.01, "Hf": 0.48, "Y": 0.01, "Ta": 0.05}, "threshold_shift_V": 0.677, "largest_force_left_eV_per_angstrom": 0.081, "dopants": {"Ta": {"effective_coordination_number": 4.25, "oxygen_bond_angstrom": 1.885, "share_of_its_oxygens_on_Si": 0.22, "share_of_its_oxygens_on_Hf": 0.78}, "Y": {"effective_coordination_number": 5.5, "oxygen_bond_angstrom": 2.267, "share_of_its_oxygens_on_Si": 0.58, "share_of_its_oxygens_on_Hf": 0.83}}, "Si_O_Si_bridges": 43, "oxygens_on_one_Si": 10, "O_O_bonds": 0}, "structure_from_the_learned_potentials": {"cell_angstrom": [10.5, 10.5, 28.0], "elements": "O O Si O O Si O O O O Si Si O Si O O Si Si Si O Si O O O Si Si O O O O Si Si O O O O Si O O O O O Si O Si Si O Si O O O O Si O O O O O O O O Si O Si Si Si O O Si O O O O O Hf O O O O O O Hf Hf Hf Hf O Hf Hf O O O O O O O Hf O Hf O O O O O O Hf O Hf Hf O O Hf O Hf O O O O O Hf Hf Hf O O Hf O O O Hf O O O Hf Hf O O Hf O O O O Hf Hf O O O O O O O Y O Y O O Ta Ta", "tags": "100111001101111001110010100101000110100000010100001100010110011111110101211221212111122111112222212112211222112221221111111122221112212212112222111111111111", "positions_angstrom": [[8.862, 7.893, 11.493], [4.109, 6.675, 7.364], [1.584, 4.051, 7.887], [4.919, 1.867, 12.537], [6.659, 6.449, 10.989], [1.762, 4.333, 11.078], [2.352, 7.379, 5.61], [8.678, 5.124, 7.504], [4.055, 2.029, 10.013], [8.858, 3.453, 9.614], [1.629, 8.667, 6.331], [8.027, 6.538, 11.842], [1.139, 9.113, 14.819], [1.57, 9.088, 9.457], [6.665, 5.866, 15.828], [1.655, 8.47, 7.957], [7.398, 9.168, 8.42], [2.132, 8.074, 15.509], [8.929, 1.218, 12.877], [2.978, 3.548, 11.8], [3.836, 0.393, 6.189], [2.869, 3.189, 7.419], [3.794, 7.49, 12.604], [0.127, 3.354, 7.723], [3.003, 6.934, 11.316], [7.943, 5.652, 6.14], [7.91, 9.407, 5.32], [0.007, 9.222, 9.868], [6.96, 10.434, 7.5], [2.305, 8.111, 10.494], [5.672, 6.67, 7.784], [6.789, 10.482, 5.879], [5.194, 10.15, 5.639], [2.27, 0.04, 9.59], [3.696, 8.271, 15.066], [5.534, 3.272, 6.545], [9.227, 9.312, 10.815], [0.074, 8.82, 5.843], [6.182, 8.06, 8.479], [6.534, 6.389, 6.452], [7.602, 4.289, 5.268], [2.514, 9.981, 5.937], [3.943, 3.288, 6.189], [4.877, 10.082, 10.094], [9.007, 8.393, 6.046], [4.391, 8.576, 13.647], [3.984, 0.674, 7.794], [2.973, 6.073, 6.358], [8.116, 2.613, 7.17], [3.692, 1.853, 5.435], [0.384, 3.582, 11.466], [1.826, 4.337, 9.469], [9.042, 3.619, 8.018], [3.614, 4.779, 5.535], [7.008, 1.477, 5.235], [4.108, 6.182, 10.409], [8.846, 6.849, 5.493], [1.838, 5.852, 11.65], [8.906, 5.229, 11.525], [8.65, 8.45, 7.644], [5.913, 5.393, 8.752], [3.816, 0.547, 9.384], [8.601, 2.566, 12.044], [9.305, 3.724, 11.151], [4.37, 2.855, 11.366], [5.553, 5.472, 10.335], [9.432, 0.037, 11.862], [5.486, 4.005, 11.018], [7.038, 2.917, 6.004], [7.858, 9.667, 9.923], [1.665, 5.462, 7.109], [4.014, 10.089, 13.149], [0.465, 5.969, 22.759], [9.921, 1.558, 14.133], [2.635, 4.247, 18.673], [8.105, 7.71, 20.75], [5.385, 0.714, 20.945], [6.861, 6.184, 18.653], [8.15, 2.458, 22.705], [3.762, 9.564, 18.977], [0.46, 2.469, 22.764], [5.436, 5.713, 17.362], [2.893, 7.562, 18.621], [0.255, 5.56, 16.504], [5.112, 2.512, 17.208], [0.458, 9.471, 22.765], [6.858, 4.209, 22.332], [8.166, 7.702, 18.584], [4.523, 7.589, 17.446], [8.861, 2.387, 19.078], [8.784, 8.658, 14.705], [6.187, 0.974, 17.973], [8.106, 4.207, 20.747], [8.15, 9.455, 22.711], [5.385, 4.214, 20.942], [1.608, 7.72, 22.336], [0.135, 0.717, 20.948], [5.391, 9.482, 17.57], [2.855, 7.726, 20.749], [0.871, 0.861, 16.878], [6.43, 3.864, 17.846], [8.105, 0.706, 20.752], [5.385, 7.718, 20.944], [1.582, 5.917, 18.214], [4.188, 1.172, 14.532], [0.133, 7.719, 20.949], [4.27, 2.465, 21.231], [6.856, 7.71, 22.335], [6.814, 9.287, 18.956], [3.978, 2.426, 19.072], [1.606, 0.719, 22.339], [8.155, 5.954, 22.705], [9.521, 2.464, 21.234], [1.457, 2.659, 18.743], [5.709, 2.463, 22.759], [2.901, 9.471, 22.71], [5.388, 10.333, 15.648], [9.579, 5.734, 14.862], [8.222, 4.338, 18.631], [7.301, 9.913, 15.111], [2.5, 1.035, 18.524], [8.469, 0.285, 16.552], [9.346, 4.294, 17.104], [8.068, 0.586, 18.592], [2.856, 4.217, 20.746], [2.906, 5.969, 22.7], [2.903, 2.472, 22.708], [9.523, 5.963, 21.233], [1.897, 8.53, 17.148], [6.019, 8.752, 13.56], [2.286, 1.71, 14.378], [9.519, 9.466, 21.237], [6.854, 0.709, 22.336], [3.931, 4.28, 17.116], [5.712, 5.963, 22.756], [4.273, 5.966, 21.228], [6.997, 8.402, 16.597], [0.135, 4.214, 20.948], [4.018, 5.87, 19.164], [9.413, 9.481, 18.92], [1.61, 4.217, 22.334], [4.268, 9.467, 21.235], [5.708, 9.462, 22.763], [2.856, 0.723, 20.753], [9.411, 7.279, 16.908], [3.544, 1.136, 16.83], [5.322, 2.556, 15.258], [9.32, 6.03, 19.207], [7.593, 6.558, 13.369], [10.254, 9.362, 16.44], [1.1, 3.72, 15.925], [5.885, 10.383, 11.892], [7.514, 0.636, 13.439], [1.73, 6.533, 15.482], [8.148, 6.834, 15.144], [0.81, 2.008, 15.391]]}, "structure_after_r2SCAN": {"cell_angstrom": [10.5, 10.5, 28.0], "elements": "O O Si O O Si O O O O Si Si O Si O O Si Si Si O Si O O O Si Si O O O O Si Si O O O O Si O O O O O Si O Si Si O Si O O O O Si O O O O O O O O Si O Si Si Si O O Si O O O O O Hf O O O O O O Hf Hf Hf Hf O Hf Hf O O O O O O O Hf O Hf O O O O O O Hf O Hf Hf O O Hf O Hf O O O O O Hf Hf Hf O O Hf O O O Hf O O O Hf Hf O O Hf O O O O Hf Hf O O O O O O O Y O Y O O Ta Ta", "tags": "100111001101111001110010100101000110100000010100001100010110011111110101211221212111122111112222212112211222112221221111111122221112212212112222111111111111", "positions_angstrom": [[8.785, 7.808, 11.477], [4.109, 6.675, 7.364], [1.584, 4.051, 7.887], [4.768, 1.792, 12.52], [6.543, 6.434, 10.981], [1.67, 4.301, 11.076], [2.352, 7.379, 5.61], [8.678, 5.124, 7.504], [3.963, 2.016, 10.002], [8.816, 3.435, 9.601], [1.629, 8.667, 6.331], [7.906, 6.482, 11.837], [0.907, 9.046, 14.787], [1.525, 9.072, 9.458], [6.374, 5.781, 15.759], [1.655, 8.47, 7.957], [7.398, 9.168, 8.42], [1.887, 7.98, 15.45], [8.796, 1.129, 12.867], [2.885, 3.525, 11.809], [3.836, 0.393, 6.189], [2.869, 3.189, 7.419], [3.701, 7.386, 12.581], [0.127, 3.354, 7.723], [2.918, 6.875, 11.274], [7.943, 5.652, 6.14], [7.91, 9.407, 5.32], [-0.032, 9.163, 9.897], [6.96, 10.434, 7.5], [2.283, 8.1, 10.476], [5.672, 6.67, 7.784], [6.789, 10.482, 5.879], [5.194, 10.15, 5.639], [2.195, 0.04, 9.563], [3.458, 8.188, 15.024], [5.534, 3.272, 6.545], [9.177, 9.237, 10.835], [0.074, 8.82, 5.843], [6.182, 8.06, 8.479], [6.534, 6.389, 6.452], [7.602, 4.289, 5.268], [2.514, 9.981, 5.937], [3.943, 3.288, 6.189], [4.791, 10.056, 10.073], [9.007, 8.393, 6.046], [4.214, 8.493, 13.632], [3.984, 0.674, 7.794], [2.973, 6.073, 6.358], [8.116, 2.613, 7.17], [3.692, 1.853, 5.435], [0.29, 3.559, 11.465], [1.791, 4.307, 9.472], [9.042, 3.619, 8.018], [3.614, 4.779, 5.535], [7.008, 1.477, 5.235], [4.012, 6.113, 10.36], [8.846, 6.849, 5.493], [1.728, 5.829, 11.617], [8.747, 5.14, 11.566], [8.65, 8.45, 7.644], [5.913, 5.393, 8.752], [3.744, 0.536, 9.37], [8.51, 2.46, 11.997], [9.209, 3.662, 11.155], [4.271, 2.826, 11.364], [5.471, 5.43, 10.316], [9.371, -0.065, 11.912], [5.4, 3.965, 11.01], [7.038, 2.917, 6.004], [7.838, 9.641, 9.927], [1.665, 5.462, 7.109], [3.831, 9.998, 13.112], [0.163, 5.819, 22.721], [9.727, 1.476, 14.158], [2.353, 4.091, 18.623], [7.804, 7.561, 20.712], [5.083, 0.565, 20.907], [6.592, 6.044, 18.595], [7.848, 2.309, 22.667], [3.498, 9.416, 18.942], [0.158, 2.32, 22.726], [5.178, 5.569, 17.305], [2.64, 7.411, 18.575], [0.01, 5.429, 16.447], [4.857, 2.378, 17.193], [0.156, 9.322, 22.727], [6.556, 4.06, 22.294], [7.895, 7.559, 18.555], [4.266, 7.446, 17.402], [8.593, 2.244, 19.044], [8.578, 8.554, 14.707], [5.937, 0.837, 17.949], [7.804, 4.058, 20.709], [7.848, 9.306, 22.673], [5.083, 4.065, 20.904], [1.306, 7.571, 22.298], [-0.167, 0.567, 20.91], [5.134, 9.348, 17.513], [2.553, 7.576, 20.711], [0.661, 0.708, 16.867], [6.195, 3.73, 17.76], [7.803, 0.557, 20.714], [5.083, 7.568, 20.906], [1.318, 5.778, 18.157], [3.965, 1.071, 14.507], [-0.169, 7.57, 20.911], [3.968, 2.316, 21.193], [6.554, 7.561, 22.297], [6.533, 9.141, 18.912], [3.718, 2.282, 19.034], [1.304, 0.57, 22.301], [7.853, 5.805, 22.667], [9.219, 2.314, 21.196], [1.208, 2.487, 18.73], [5.407, 2.313, 22.721], [2.599, 9.322, 22.672], [5.188, 10.24, 15.603], [9.314, 5.593, 14.834], [7.966, 4.191, 18.585], [7.102, 9.816, 15.076], [2.258, 0.869, 18.493], [8.248, 0.173, 16.536], [9.097, 4.163, 17.062], [7.801, 0.445, 18.56], [2.554, 4.068, 20.708], [2.604, 5.82, 22.662], [2.601, 2.323, 22.67], [9.221, 5.814, 21.195], [1.653, 8.39, 17.102], [5.844, 8.684, 13.569], [2.069, 1.625, 14.384], [9.217, 9.317, 21.199], [6.552, 0.56, 22.298], [3.678, 4.132, 17.088], [5.41, 5.814, 22.718], [3.971, 5.817, 21.19], [6.758, 8.298, 16.548], [-0.167, 4.065, 20.91], [3.739, 5.719, 19.122], [9.138, 9.328, 18.894], [1.308, 4.068, 22.296], [3.966, 9.317, 21.197], [5.406, 9.313, 22.725], [2.554, 0.574, 20.715], [9.153, 7.144, 16.88], [3.32, 0.956, 16.798], [5.067, 2.454, 15.245], [9.042, 5.889, 19.168], [7.407, 6.532, 13.344], [10.02, 9.232, 16.426], [0.928, 3.603, 16.009], [5.721, 10.324, 11.895], [7.369, 0.544, 13.4], [1.452, 6.447, 15.402], [7.907, 6.727, 15.139], [0.606, 1.904, 15.421]]}, "run_times": ["melt and quench of 2 cells with the learned potential PET-MAD, 64 runs (156 atoms): 2,221 to 5,518 s each on 4 vCPUs (AMD EPYC, Intel Xeon).", "r²SCAN relaxation, 127 runs (156 atoms): 96 to 543 s each on 16 vCPUs (AMD EPYC, Intel Xeon).", "HSE06 single point, 4 runs (156 atoms): 345 to 803 s each on 16 vCPUs (AMD EPYC, Intel Xeon)."]}